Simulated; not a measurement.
{"formula": "Ag3CuPd3O8", "space_group": "C2/m", "property": "electric field gradients and quadrupole couplings", "method": {"name": "r²SCAN+U (U = 3 eV on Cu)", "program": "dft", "known_error": "In our tests on 74 crystals, none a known magnet or with a U, 83 quadrupole couplings lay typically 10% from the measured ones, but small ones can be far off, and in four salts with nearly degenerate d orbitals Fe's Mössbauer splittings were mostly 1.6 to 3 times too large."}, "notes": ["The gradients are for atoms at rest. Vzz is the tensor's principal value of largest size. A coupling is the size of eQVzz/h, for the isotope's tabulated quadrupole moment Q (Stone, IAEA, INDC(NDS)-0833, 2021). A site's number counts its element's sites in the structure's order.", "The gradients are those of the magnetic state, whose order, uneven filling of the orbitals or slight distortion can give a site a gradient or an asymmetry that the structure's symmetry forbids. Where it makes a site's atoms differ, the largest is given. An NQR line leaves out the hyperfine field of that order, which would split it.", "The remaining notes are on the crystal's structure and ground state.", "r²SCAN+U can choose the wrong magnetic order, or give one to a crystal that really has none."], "caution": "Some of these results are doubtful; see the notes after them.", "structure": {"cell": {"a": 10.499, "b": 6.263, "c": 7.089, "beta": 118.18}, "sites": [["Ag", "2a", 0, 0, 0], ["Ag", "4e", 0.25, 0.25, 0], ["Cu", "2d", 0, 0.5, 0.5], ["Pd", "2c", 0, 0, 0.5], ["Pd", "4f", 0.25, 0.25, 0.5], ["O", "4i", 0.1118, 0, 0.3315], ["O", "4i", 0.382, 0, 0.6428], ["O", "8j", 0.1394, 0.2324, 0.6686]], "relaxed_in": "r²SCAN+U (U = 3 eV on Cu)", "starting_structure": "a calculated one from the Alexandria database"}, "values": {"sites": {"Ag1": {"Vzz_1e21_V_per_m2": -16.3, "asymmetry": 0.03}, "Ag2": {"Vzz_1e21_V_per_m2": -17.5, "asymmetry": 0.26}, "Cu": {"Vzz_1e21_V_per_m2": 19.0, "asymmetry": 0.17, "Vzz_axis": "towards a neighbouring O", "isotope": "63Cu", "quadrupole_coupling_size_MHz": 101, "highest_NQR_line_MHz": 50.9}, "Pd1": {"Vzz_1e21_V_per_m2": null}, "Pd2": {"Vzz_1e21_V_per_m2": null}, "O1": {"Vzz_1e21_V_per_m2": -1.38, "asymmetry": 0.79, "isotope": "17O", "quadrupole_coupling_size_MHz": 0.852, "highest_NQR_line_MHz": 0.233}, "O2": {"Vzz_1e21_V_per_m2": -9.1, "asymmetry": 0.53, "isotope": "17O", "quadrupole_coupling_size_MHz": 5.63, "highest_NQR_line_MHz": 1.61}, "O3": {"Vzz_1e21_V_per_m2": -10.3, "asymmetry": 0.19, "isotope": "17O", "quadrupole_coupling_size_MHz": 6.36, "highest_NQR_line_MHz": 1.9}}}, "ground_state": {"method": "r²SCAN+U", "program": "dft", "energy_above_hull_meV_per_atom": 45, "magnetic_order": "antiferromagnetic"}, "notes_on_the_results": {"notes": ["In 10²¹ V/m², Vzz comes out as +3.66 (asymmetry 0.15) at Pd1 and +4.44 (asymmetry 0.74) at Pd2. That isn't given as a value, since it's what is left of large parts that cancel, on which our codes have disagreed.", "By Löwdin's projections, Cu's d orbitals hold 9.27 electrons, and dxy + dx²−y² − (dxz + dyz)/2 − dz² is +0.66, with z along the axis of Vzz. These counts move charge from anions to cations, so they compare only between sites with like neighbours, and to about 0.03 electron. A positive imbalance makes Vzz more positive, but uneven p orbitals, which aren't counted, often outweigh it.", "At Ag1, Ag2, O1, O2 and O3, a coarser mesh of k-points may change the gradient by up to a quarter, or by 0.04 × 10²¹ V/m² where it is small.", "The remaining notes are on the crystal's structure and ground state.", "The electrons with a U may settle in several states, and this is the lowest that a search found in this cell.", "The crystal comes out as a metal with its U, which suits insulators: a U favours moments, and an order of charges or orbitals that would open a gap can be missed."]}, "run_times": {"this_property": ["r²SCAN+U single point with electric field gradients, 2 runs (30 atoms, spin-polarised): 92 s (144 k-points) and 2.3 min (240 k-points) on 16 vCPUs (AMD EPYC).", "r²SCAN+U single point (30 atoms, 240 k-points, spin-polarised): 4.0 min on 16 vCPUs (AMD EPYC).", "Together these used 2.1 vCPU-hours."]}}